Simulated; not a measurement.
{"film": "RuAl", "face": "RuAl(100)", "precursor": "Ru(dmbd)(CO)3", "co_reactants": ["Al(N(CH3)2)3", "H2"], "abbreviations": {"dmbd": "2,3-dimethylbutadiene, C6H10"}, "about": "A calculated cycle of thermal atomic layer deposition (ALD), in growth on one face of the film itself, so it says nothing of nucleation on another material. Its values are calculated, and use a measurement only where they say so. The precursor and the process may never have been tried, and volatility wasn't calculated. * marks an adsorbed species, (g) a gas and (s) a solid. Formulas show which atoms are joined, and no multiple bonds.", "caveat": "In rev-vdW-DF2's tests of this slab with Cl, CO and an adatom, a finer k-mesh than the energies' moved an energy of adsorption by up to 0.02 eV (0.9%), a wider cell (where the site was the same) by 0.02 eV (0.9%), and more held layers by 0.02 eV (1.2%), where the percentages are of those energies' mean size.", "series": ["Thermal ALD on RuAl(100) with Al(N(CH3)2)3 and then H2, in which the metal's precursor changes", "Thermal ALD on RuAl(100) from Ru(dmbd)(CO)3, in which the co-reactant changes", "Thermal ALD from Ru(dmbd)(CO)3 and Al(N(CH3)2)3 and then H2, in which the film or its face changes"], "conditions": "Ru(dmbd)(CO)3 at 10 Pa for 2 s, then Al(N(CH3)2)3 at 100 Pa for 10 s, then H2 at 100 Pa for 10 s, each followed by 5 s in vacuum. Single Al(N(CH3)2)3 units are in equilibrium with larger molecules, which are taken to land as such units with no barrier.", "method": {"slab": "The slab was cut from the crystal at rev-vdW-DF2's lattice (a = 2.993 Å), and is 8.8 Å thick, with its lowest 57% of atoms held and Al outermost. In rev-vdW-DF2 it had the lowest surface energy of 8 endings of 5 low-index faces that aren't polar, each in its smallest cell, at chemical potentials midway between those of the film's equilibria with its two neighbouring solids.", "dft": "Plane-wave PAW DFT in our DFT code. Each adsorbed fragment and each step was calculated alone on a slab about 11 to 14 Å wide. Learned potentials proposed poses and paths, and rev-vdW-DF2 gave the structures and the adsorbates' harmonic vibrations. r²SCAN+rVV10, optB88-vdW and RPBE are single points on those. optB88-vdW is close kin to rev-vdW-DF2, so their agreement shows little. RPBE has no dispersion, and can leave a molecule unbound on those structures, which acts as a false barrier to its landing, so its kinetics means little for bulky precursors.", "network": "The steps were listed by rule: the loss of each ligand, the scissions of small fragments, chosen transfers of H and of ligands, and the ways to volatile products. A step outside that list may be faster. A metal complex or silane that any of our cycles doses is taken only in the pose in which it lands, even where a step makes it on the face. Some have a form that is lower by 0.2 to about 2 eV, so such a step can be far too slow. A larger ligand breaks down only by the one or two routes that a rough search with the learned potential PET-MAD found easiest, and takes H in one order. That choice matters: for one Ru precursor, adding other cycles' carbon fragments cut the growth 7 to 600 times, and the precursor's own deposition thousands of times. The co-reactant by itself runs on all this cycle's steps, which depend on the precursor's ligands, so its own deposit, and whether growth counts as self-limited, can differ greatly between cycles on one face.", "rates": "Harmonic transition-state theory, on the adsorbates' own modes less a saddle's lowest, with those under 50 cm⁻¹ raised to that, and ideal gases with their full entropy. There's no tunnelling, and equivalent paths count once. Diffusion and a molecule's landing in its adsorbed state are assumed to have no barrier. An atom joins or leaves a solid, with no barrier, as a bare adatom. On a flat face a lone one usually lies well above the solid, so the last ligand may leave more easily at a real step or island. A metal atom can also do so with one of the face's O, as at a kink, and in a further run with one halogen. Either can give etching, which may or may not be real. Where DFT's layers of a compound film's own elements, or of Al or Zn, gather into islands, atoms also pass straight between those and the solids, which can speed etching as well as growth, though a step's values are a lone adatom's. Other atoms first have to leave theirs.", "simulation": "Our own mean-field rate equations, with 15 sites a nm² and nothing fitted to measurements, ran from the clean face for up to 100 cycles. Residues can go on building up for thousands, so even a growth that isn't marked as still changing may later fall, or stop. By-products never return, one with a metal, Si or B but no C or H leaves no faster than its vapour pressure in that functional allows (where it isn't also a reactant, and the calculated solids and 100 Pa of O2 can make it up; RPBE's is often many powers of ten above the others', and can give false etching), and the face keeps its structure. In a cycle, residues stay on top and block the face, and a solid that their chemical potentials favour is only noted. The precursor was also run by itself, on the steps that all its cycles on this face share, and once more with its metal's carbides, nitrides, oxides and phosphides free to grow and one atomic layer of the film within reach. Any carbon of its own can also become graphite, with no barrier, in a third such run, and in no other. In those three its own O, and its N except on a nitride, are crowded as its other fragments are. No other solid has a surface of its own, so the model can miss the growth of an oxide that ends a real window. The cycles ended sooner only where they repeated exactly, or were very slow to integrate. Any others are marked as still changing if their deposit varied by over 5% plus 0.005 atoms a nm² in the last 30, unless they swing. A swing's mean can depend on the time steps. The metal and each calculated compound of the film's two elements can grow, with no barrier to nucleation or to mixing, though a bare metal atom reaches a compound only through its pure solid, and one atomic layer of the earlier film can react in each cycle, or in the whole of a reactant's run by itself. Many windows rest on that depth. Bare foreign adatoms that are under 1e-20 a site name no solid, unless the face also holds islands of them, or bare carbon chains.", "crowding": "A fragment's binding weakens as in DFT's layers of it, or of one with the same two or more atoms other than H, and steeply beyond the densest, which a small cell can make too sharp for a large ligand. Any other, and NH3, is raised by the layer's spreading pressure times its van der Waals footprint, and if it's volatile by at most its binding. Any attraction in DFT's layers is left out, unless single atoms gather into islands. A gas with a calculated vapour pressure counts as volatile above 1e-4 Pa, a sharp switch that can itself start or stop the growth. Only this cycle's own layers lend their curves, so another cycle on this face may crowd the same fragment differently. A molecule that may lie on top of the layer takes almost no room, so one that evaporates slowly can pile up past a layer. A metal complex's saddle is raised as its reactants are, and any other by the mean of its two sides. There are no hydrogen bonds between unlike species, so NH3 and H2O are hindered too much. In 5678 of our rev-vdW-DF2 calculations of a fragment or a saddle in a layer of another, made after this rule was chosen, the mean rise was 0.52 eV, and 0.80 eV by this rule, whose mean error was 0.50 eV (77% of the rises' mean size). 40% of those layers were of O, CO, Cl or F, and 75% on pure metals. A full layer can jam, since a step's products need their whole size in it, which can give a false lack of growth. Growth can be very sensitive to those sizes: making one residue 7% smaller cut one cycle's a hundredfold, and giving fragments that differ only in H their own sizes, in place of one, moved some onsets by over 200 K, in several functionals alike. The model also assumes that H crowds only H, that bare metal atoms crowd only each other, that a co-reactant's own O, N, halogen, Si, B, Al or Zn species crowd only each other (but for O beside a halide or oxide precursor), and that all the rest crowd each other. In DFT's layers those groups do crowd each other. The assumption stands in for a real layer's defects and for reactions on top of it, so the groups' amounts can add up to more than a real face holds. One further run has a single group. Where a layer was calculated in two cells, and its lone fragment binds more strongly in the wider one than in the narrower, that gain is left out, as is any smaller repulsion."}, "checks_against_measurements": ["This model missed our pass mark against published processes (70% of each outcome right, and temperatures within 50 K, better than guessing their median and 75% in order). So did an earlier version, whose cases guided its changes. It ran at its own doses, on flat faces, and is fitted to no case, but wasn't built blind to any. Growth counted, self-limited or not, at any temperature that the paper tried, unless one foreign solid stayed favoured. The figures are rev-vdW-DF2's. Its new cases are too few for a pass. Of 6 processes that grew the metal, it grew it in 3, but all of those are just old cases with one more dose. In 6 that grew an oxide or a nitride, it grew no metal, but nothing else either. For 7 precursors, its temperatures of decomposition were a mean 219 K from the published ones (42% of the absolute temperature; +162 K with its sign), or 120 K (23%; +40 K) if their carbon can become graphite, against 85 K for guessing their median. Many of the published ones are only upper bounds, and one is disputed. On the old cases, which are no test of the changes, it grew the metal in 19 of the 24 that did (RPBE in 4, and rev-vdW-DF2 in 2 if every adsorbate crowds every other), and wrongly in 3 of the 11 that didn't. It was off by 78 K (16%; +58 K) in 18 lowest reported temperatures of growth, against 47 K for guessing, and by 267 K (50%; +255 K) in 8 of decomposition, or 126 K (24%; +37 K) with graphite, against 86 K. Temperatures outside 50 to 650 °C count as those ends, and without graphite 9 of the 15 precursors didn't decompose below 650 °C. Most of the processes that grew the metal burn the ligands of Ru, Rh or Ir, and none confirms the model's growth from a chloride, or of a silicide or an aluminide.", "Against the tabulated enthalpies of 26 whole reactions of 12 precursors (halides, carbonyls and RuO₄), for each molecule of precursor, the mean absolute error was 1.57 eV (47% of the mean size) in rev-vdW-DF2, 1.59 (47%) in r²SCAN+rVV10, 1.94 (57%) in optB88-vdW and 1.76 (52%) in RPBE. Every one was too far uphill in every method, so the methods' spread doesn't show this error. VASP repeated three of them in all but RPBE, and was a further 0.05 to 0.36 eV uphill (2% to 13% of the error). In rev-vdW-DF2, 93 differences between them of over 0.3 eV (5.1 on average) were 15% off, and 95% had the right sign. So rev-vdW-DF2 missed our pass mark (0.5 eV and 15%). For 3 that burn two precursors' ligands, the mean absolute error was 5.53 eV (8.9% of the mean size) in rev-vdW-DF2, 4.46 (7.1%) in r²SCAN+rVV10, 5.67 (9.1%) in optB88-vdW and 4.88 (7.8%) in RPBE. So rev-vdW-DF2 missed our pass mark (the same).", "Against 15 barriers of small molecules on Ru, Rh, Ir and NiAl, derived from measurements (three are those of functionals that match molecular beams, one of them RPBE), the mean absolute error was 0.41 eV (46% of the mean size) in rev-vdW-DF2, 0.50 (55%) in r²SCAN+rVV10, 0.35 (39%) in optB88-vdW and 0.16 (18%) in RPBE. On average rev-vdW-DF2 put the 7 from the gas 0.56 eV (77%) too low, the 5 splittings on the surface 0.29 eV (31%) too low and the 3 recombinations 0.28 eV (22%) too high. In rev-vdW-DF2, 29 differences between them of over 0.2 eV (0.87 on average) were 58% off, and 86% had the right sign. So rev-vdW-DF2 missed our pass mark (0.2 eV and 25%, with differences under 50% off and 85% right in sign). RPBE met it. Trends between faces are barely tested. No measured case had a halogen, a precursor or a large ligand, or was on Mo or a silicide.", "Against 9 binding energies of H, O and small molecules on Ru, Rh and Ir, derived from measurements, the mean absolute error was 0.33 eV (29% of the mean size) in rev-vdW-DF2, 0.49 (43%) in r²SCAN+rVV10, 0.33 (29%) in optB88-vdW and 0.29 (25%) in RPBE. In rev-vdW-DF2, all of them were too strong. RPBE's error is mostly that of NH₃ and two alkanes, which it binds too weakly or not at all. In rev-vdW-DF2, 7 differences between them of over 0.2 eV (0.61 on average) were 25% off, and 100% had the right sign. So rev-vdW-DF2 missed our pass mark (0.2 eV and 25%, with differences under 50% off and 85% right in sign). Trends between faces are barely tested. No measured case had a halogen, a precursor or a large ligand, or was on Mo or a compound."], "this_network": {"fragments": 97, "steps": {"with a saddle": 146, "with no saddle on their lowest proposed path": 1, "with an estimated top": 1}, "layers": 20}, "how_steps_are_given": "All are for the bare face, and count from reactants that lie apart, so crowding changes them. A rate is the constant times each reactant's coverage, and a landing's is for one site at its dose's pressure. The bonds and the prefactor are rev-vdW-DF2's, and the prefactor goes with the electronic barrier at 300 °C. The lists of fastest steps rank only scissions, chosen transfers and desorption, and not additions or most other reverse steps, which may be faster.", "cycle": {"simulation": "rev-vdW-DF2's at 400 °C", "outcome": "the cycles deposit an excess of the co-reactant's metal, off the film's composition, with solid C favoured; the co-reactant by itself, from the clean face, goes on depositing its own metal", "its last cycle's balance for each Ru atom, to two figures, without traces but with side reactions, which an endless supply of gas can make huge": "Ru(dmbd)(CO)3(g) + 260000 [Al(N(CH3)2)3]2(g) + 140000 Al(N(CH3)2)3(g) → 0.11 Ru4Al13(s) + 0.55 RuAl6(s) + 5000 Al(s) + 650000 AlH(N(CH3)2)2(g) + 3300 AlH2(N(CH3)2)(g) + 0.09 AlH3(g) + 0.99 dmbd(g) + 7200 HN(CH3)2(g) + 29 CH2CCH2(g) + 670000 CH3NCH2(g) + 3.9 CH3CCH(g) + 16 C2H4(g) + 1.9 CH3NH2(g) + 220 CH2NH(g) + 31 C2H2(g) + 0.55 HCN(g) + 3 CO(g) + 300 H2(g) + 22 CH3(g) + 4.6 CH4(g) + 0.32 NH3(g)", "route": "One closed route along that cycle's net flows, for one unit of RuAl6. Others run beside it, so its net reaction needn't be the balance. On balance this route takes up no H2.", "net": {"reaction": "Ru(dmbd)(CO)3(g) + 3 [Al(N(CH3)2)3]2(g) → RuAl6(s) + dmbd(g) + 9 HN(CH3)2(g) + 9 CH3NCH2(g) + 3 CO(g)", "electronic energy, and free energy at 200, 300 and 400 °C with each gas at 1 bar, in eV": {"rev-vdW-DF2": [21.48, 5.81, 2.82, -0.16], "r²SCAN+rVV10": [23.14, 7.48, 4.48, 1.51], "optB88-vdW": [23.12, 7.46, 4.46, 1.49], "RPBE": [13.67, -1.99, -4.99, -7.96]}, "agreement": "The functionals disagree on the sign at 300 °C, where they differ by up to 9.47 eV, or 226% of its mean size.", "by_other_methods": {"about": "Enthalpy at 298 K, partly from measurement. The gases and the solid's free atoms are in each method, in Gaussians, with rev-vdW-DF2's vibrations. The atoms condense by their elements' measured enthalpies of sublimation (CRC Handbook, 2000), and a compound forms from its elements in rev-vdW-DF2. It has no spin–orbit coupling, whose lowering of a heavy atom would put deposition further downhill. No rate or simulation uses it. Against the tabulated enthalpies of 12 reductions of gaseous halides and oxides by H₂, the mean absolute error was 0.46 eV (20% of the mean size) in ωB97M-V, 0.55 (23%) in ωB97M(2) and 0.35 (15%) in CCSD(T). So ωB97M-V missed our pass mark (0.5 eV and 15%). On the 26 reactions by which the slabs' methods were checked, the mean absolute error was 0.72 eV (21% of the mean size) in ωB97M-V, 0.85 (25%) in ωB97M(2) and 0.32 (9.4%) in CCSD(T). On the 3 that burn ligands, the mean absolute error was 1.68 eV (2.7% of the mean size) in ωB97M-V, 1.68 (2.7%) in ωB97M(2) and 0.32 (2.1%) in CCSD(T) (on the 1 that gave a value). No scored case had Rh or Ir.", "enthalpy_at_25_°C_eV": {"ωB97M-V": 21.37, "ωB97M(2)": 21.9}}}, "doses": [{"dose": "Ru(dmbd)(CO)3", "sum": "Ru(dmbd)(CO)3(g) → Ru(CO)2* + dmbd(g) + CO(g)", "steps": [{"step": "Ru(dmbd)(CO)3(g) → Ru(dmbd)(CO)3*", "rev-vdW-DF2": [-1.4, 0.0, 3.7, 3.7, 3.6], "r²SCAN+rVV10": [-1.39, 0.0, 3.7, 3.7, 3.6], "optB88-vdW": [-1.59, 0.0, 3.7, 3.7, 3.6], "RPBE": [0.14, 0.14, -3.8, -3.5, -3.2]}, {"step": "Ru(dmbd)(CO)3* → Ru(CO)3* + dmbd*", "note": "Its top is the highest of several saddles.", "rev-vdW-DF2": [-2.62, 6.9, 7.9, 8.5], "r²SCAN+rVV10": [-2.54, 0.56, 6.5, 7.5, 8.3], "optB88-vdW": [-2.57, 6.9, 7.8, 8.5], "RPBE": [-2.78, 0.41, 8.1, 8.9, 9.4], "bonds_at_the_saddle": "Ru–C 2.21 Å", "log10_prefactor": 12.5}, {"step": "dmbd* → dmbd(g)", "rev-vdW-DF2": [2.01, 2.01, -3.0, 0.6, 3.2], "r²SCAN+rVV10": [1.93, 1.93, -2.3, 1.3, 3.7], "optB88-vdW": [2.09, 2.09, -3.9, -0.1, 2.6], "RPBE": [0.9, 0.9, 8.8, 10.4, 11.5], "log10_prefactor": 18.3}, {"step": "Ru(CO)3* → Ru(CO)2* + CO*", "rev-vdW-DF2": [0.96, 1.55, -3.7, -0.9, 1.1], "r²SCAN+rVV10": [1.76, -6.0, -2.8, -0.6], "optB88-vdW": [0.87, 1.52, -3.4, -0.7, 1.2], "RPBE": [0.83, 1.77, -6.1, -2.9, -0.6], "bonds_at_the_saddle": "Ru–C 3.48 Å", "log10_prefactor": 12.7}, {"step": "CO* → CO(g)", "rev-vdW-DF2": [0.86, 0.86, 6.8, 8.2, 9.2], "r²SCAN+rVV10": [0.86, 0.86, 6.7, 8.2, 9.1], "optB88-vdW": [0.88, 0.88, 6.6, 8.0, 9.0], "RPBE": [0.59, 0.59, 9.6, 10.5, 11.1], "log10_prefactor": 15.7}]}, {"dose": "Al(N(CH3)2)3", "sum": "3 [Al(N(CH3)2)3]2(g) + Ru(CO)2* → RuAl6(s) + 9 HN(CH3)2(g) + 9 CH3NCH2(g) + 2 CO(g)", "steps": [{"step": "[Al(N(CH3)2)3]2(g) → 2 Al(N(CH3)2)3*", "times": "3", "rev-vdW-DF2": [-4.02, 0.0, 4.7, 4.6, 4.3], "r²SCAN+rVV10": [-4.12, 0.0, 4.7, 4.6, 4.5], "optB88-vdW": [-4.07, 0.0, 4.7, 4.6, 4.5], "RPBE": [-1.45, 0.0, -0.3, -1.7, -2.7]}, {"step": "Al(N(CH3)2)3* → Al(N(CH3)2)2* + N(CH3)2*", "times": "6", "rev-vdW-DF2": [0.3, 0.8, 5.1, 6.5, 7.5], "r²SCAN+rVV10": [0.52, 0.93, 3.7, 5.4, 6.6], "optB88-vdW": [0.36, 0.78, 5.2, 6.6, 7.6], "RPBE": [0.12, 0.64, 6.7, 7.9, 8.7], "bonds_at_the_saddle": "Al–N 3.14 Å", "log10_prefactor": 13.5}, {"step": "Al(N(CH3)2)2* → Al(N(CH3)2)* + N(CH3)2*", "times": "6", "rev-vdW-DF2": [0.94, 3.6, 5.3, 6.5], "r²SCAN+rVV10": [0.81, 1.16, 1.3, 3.4, 4.9], "optB88-vdW": [0.52, 0.92, 3.8, 5.5, 6.6], "RPBE": [0.42, 0.98, 3.2, 5.0, 6.2], "bonds_at_the_saddle": "Al–N 3.14 Å", "log10_prefactor": 13.6}, {"step": "Al(N(CH3)2)* → Al* + N(CH3)2*", "times": "6", "rev-vdW-DF2": [0.43, 0.9, 4.3, 5.9, 7.0], "r²SCAN+rVV10": [0.58, 1.13, 1.7, 3.8, 5.2], "optB88-vdW": [0.41, 0.83, 5.0, 6.5, 7.5], "RPBE": [0.29, 0.84, 4.9, 6.4, 7.4], "bonds_at_the_saddle": "Al–N 3.46 Å", "log10_prefactor": 13.7}, {"step": "Ru(CO)2* → Ru(CO)* + CO*", "rev-vdW-DF2": [1.45, 2.0, -8.7, -5.1, -2.5], "r²SCAN+rVV10": [1.65, 2.22, -11.1, -7.0, -4.2], "optB88-vdW": [1.36, 1.98, -8.6, -5.0, -2.4], "RPBE": [1.35, 2.21, -11.0, -7.0, -4.1], "bonds_at_the_saddle": "Ru–C 3.40 Å", "log10_prefactor": 12.5}, {"step": "N(CH3)2* → CH3NCH2* + H*", "times": "9", "rev-vdW-DF2": [0.45, 2.4, 4.3, 5.7], "r²SCAN+rVV10": [0.68, 1.28, 1.3, 3.5, 5.0], "optB88-vdW": [0.35, 1.17, 2.5, 4.5, 5.8], "RPBE": [0.45, 1.16, 2.6, 4.5, 5.9], "bonds_at_the_saddle": "C–H 1.85 Å", "log10_prefactor": 14.7}, {"step": "N(CH3)2* + H* → HN(CH3)2*", "times": "9", "rev-vdW-DF2": [0.11, 1.08, 2.7, 4.7, 6.1], "r²SCAN+rVV10": [-0.16, 0.91, 4.5, 6.2, 7.3], "optB88-vdW": [0.22, 1.23, 1.2, 3.4, 5.0], "RPBE": [0.08, 1.16, 1.9, 4.0, 5.5], "bonds_at_the_saddle": "N–H 1.48 Å", "log10_prefactor": 14.2}, {"step": "HN(CH3)2* → HN(CH3)2(g)", "times": "9", "rev-vdW-DF2": [1.14, 1.14, 5.8, 7.7, 9.0], "r²SCAN+rVV10": [1.22, 1.22, 5.0, 7.0, 8.4], "optB88-vdW": [5.4, 7.4, 8.7], "RPBE": [0.47, 0.47, 12.9, 13.1, 13.1], "log10_prefactor": 17.7}, {"step": "CH3NCH2* → CH3NCH2(g)", "times": "9", "rev-vdW-DF2": [1.63, 1.63, 1.0, 3.9, 5.9], "r²SCAN+rVV10": [1.56, 1.56, 1.7, 4.5, 6.4], "optB88-vdW": [1.72, 1.72, 0.0, 3.1, 5.2], "RPBE": [0.91, 0.91, 8.7, 10.2, 11.3], "log10_prefactor": 18.2}, {"step": "Ru(CO)* → Ru* + CO*", "rev-vdW-DF2": [1.42, 1.91, -8.1, -4.6, -2.2], "r²SCAN+rVV10": [1.49, 1.99, -9.0, -5.4, -2.8], "optB88-vdW": [1.35, 1.91, -8.1, -4.6, -2.2], "RPBE": [1.37, 2.17, -10.9, -7.0, -4.2], "bonds_at_the_saddle": "Ru–C 3.42 Å", "log10_prefactor": 12.2}, {"step": "CO* → CO(g)", "times": "2", "values": "as above"}, {"step": "Ru* → Ru(s)", "reaction_energy_eV": {"rev-vdW-DF2": -1.54, "r²SCAN+rVV10": -1.83, "optB88-vdW": -1.37, "RPBE": -1.11}}, {"step": "4/13 Ru(s) + Al* → 1/13 Ru4Al13(s)", "times": "13/4", "reaction_energy_eV": {"rev-vdW-DF2": -1.43, "r²SCAN+rVV10": -1.78, "optB88-vdW": -1.38, "RPBE": -1.39}}, {"step": "1/11 Ru4Al13(s) + Al* → 4/11 RuAl6(s)", "times": "11/4", "reaction_energy_eV": {"rev-vdW-DF2": -0.8, "r²SCAN+rVV10": -1.06, "optB88-vdW": -0.71, "RPBE": -0.76}}]}]}, "competing_reactions": {"fastest_steps_of_each_reactant_and_ligand": {"Ru(dmbd)(CO)3*": [{"step": "Ru(dmbd)(CO)3* → Ru(CO)3* + dmbd*", "values": "as above"}, {"step": "Ru(dmbd)(CO)3* → Ru(dmbd)(CO)3(g)", "rev-vdW-DF2": [1.4, 1.4, 4.1, 6.7, 8.5], "r²SCAN+rVV10": [1.39, 1.39, 4.2, 6.8, 8.5], "optB88-vdW": [1.59, 1.59, 2.1, 5.0, 7.0], "RPBE": [-0.14, 0.0, 13.0, 13.1, 13.1], "log10_prefactor": 19.0}, {"step": "Ru(dmbd)(CO)3* → Ru(CH3C(CH2)C(CH2)CH2)(CO)3* + H*", "note": "Its top is the highest of several saddles.", "rev-vdW-DF2": [-0.94, 0.89, 3.9, 5.4, 6.4], "r²SCAN+rVV10": [-0.75, 0.91, 3.7, 5.2, 6.2], "optB88-vdW": [-0.93, 0.95, 3.4, 4.9, 6.0], "RPBE": [-0.72, 1.11, 1.7, 3.5, 4.8], "bonds_at_the_saddle": "C–H 1.54 Å", "log10_prefactor": 13.2}], "Al(N(CH3)2)3*": [{"step": "Al(N(CH3)2)3* → Al(N(CH3)2)2* + N(CH3)2*", "values": "as above"}, {"step": "Al(N(CH3)2)3* → Al(N(CH3)2)3(g)", "rev-vdW-DF2": [2.96, 2.96, -10.9, -5.5, -1.8], "r²SCAN+rVV10": [3.12, 3.12, -12.6, -6.9, -3.0], "optB88-vdW": [3.05, 3.05, -11.9, -6.4, -2.5], "RPBE": [1.15, 1.15, 8.4, 10.4, 11.7], "log10_prefactor": 20.5}], "H2*": [{"step": "H2* → H2(g)", "rev-vdW-DF2": [0.05, 0.05, 11.7, 11.7, 11.6], "r²SCAN+rVV10": [0.04, 0.04, 11.8, 11.7, 11.6], "optB88-vdW": [0.06, 0.06, 11.6, 11.6, 11.5], "RPBE": [-0.01, 0.0, 12.3, 12.1, 12.0], "log10_prefactor": 12.1}, {"step": "H2* → 2 H*", "rev-vdW-DF2": [-0.34, 0.86, 1.5, 2.9, 3.9], "r²SCAN+rVV10": [-0.15, 0.84, 1.6, 3.0, 4.0], "optB88-vdW": [-0.44, 0.91, 0.9, 2.4, 3.4], "RPBE": [-0.33, 0.98, 0.2, 1.8, 3.0], "bonds_at_the_saddle": "H–H 1.11 Å", "log10_prefactor": 10.4}], "dmbd*": [{"step": "dmbd* → CH3C(CH2)C(CH2)CH2* + H*", "rev-vdW-DF2": [0.31, 1.35, -0.1, 2.1, 3.7], "r²SCAN+rVV10": [1.42, -0.8, 1.5, 3.2], "optB88-vdW": [0.23, 1.42, -0.8, 1.5, 3.2], "RPBE": [0.35, 1.53, -2.0, 0.5, 2.3], "bonds_at_the_saddle": "C–H 1.63 Å", "log10_prefactor": 14.0}, {"step": "dmbd* → dmbd(g)", "values": "as above"}], "CO*": [{"step": "CO* → CO(g)", "values": "as above"}, {"step": "CO* → C* + O*", "rev-vdW-DF2": [-0.47, 0.68, 4.5, 5.7, 6.5], "r²SCAN+rVV10": [-0.29, 0.87, 2.5, 4.0, 5.1], "optB88-vdW": [-0.59, 0.61, 5.3, 6.3, 7.0], "RPBE": [-0.27, 1.0, 1.1, 2.9, 4.1], "bonds_at_the_saddle": "C–O 2.13 Å", "log10_prefactor": 11.7}], "N(CH3)2*": [{"step": "N(CH3)2* → CH3NCH2* + H*", "values": "as above"}]}, "the_precursor_alone": {"gases_given_off_less_taken_up_per_nm2": {"CO(g)": 3.0, "dmbd(g)": 2.4, "H2(g)": 0.6, "CH2CCH2(g)": 0.079, "C2H2(g)": 0.02, "CH3(g)": 0.012}, "left_on_each_nm2": {"CH2C(CH2)C(CH2)CH2*": 0.45, "Ru(CO)*": 0.059, "CHCC*": 0.057}, "one_of_its_routes": "Ru(dmbd)(CO)3(g) → Ru(CO)2* + dmbd(g) + CO(g)", "steps": [{"step": "Ru(dmbd)(CO)3(g) → Ru(dmbd)(CO)3*", "values": "as above"}, {"step": "Ru(dmbd)(CO)3* → Ru(CO)3* + dmbd*", "values": "as above"}, {"step": "dmbd* → dmbd(g)", "values": "as above"}, {"step": "Ru(CO)3* → Ru(CO)2* + CO*", "values": "as above"}, {"step": "CO* → CO(g)", "values": "as above"}]}, "by_thermodynamics": {"about": "Each reactant's most favourable overall reaction by itself or with the film, whatever its rate, among the calculated solids and this network's gases, by rev-vdW-DF2's free energy at 300 °C.", "Ru(dmbd)(CO)3": {"reaction": "2 RuAl(s) + Ru(dmbd)(CO)3(g) → Al2O3(s) + 3 Ru(s) + 13/2 C(s) + 5/2 CH4(g)", "electronic energy, and free energy at 200, 300 and 400 °C with each gas at 1 bar, in eV": {"rev-vdW-DF2": [-11.06, -11.17, -11.17, -11.16], "r²SCAN+rVV10": [-11.71, -11.82, -11.82, -11.81], "optB88-vdW": [-11.53, -11.64, -11.64, -11.63], "RPBE": [-8.08, -8.19, -8.19, -8.18]}, "agreement": "The functionals agree on the sign at 300 °C, where they differ by up to 3.63 eV, or 34% of its mean size."}, "Al(N(CH3)2)3": {"reaction": "4 RuAl(s) + [Al(N(CH3)2)3]2(g) → 6 AlN(s) + 4 Ru(s) + 3 C(s) + 9 CH4(g)", "electronic energy, and free energy at 200, 300 and 400 °C with each gas at 1 bar, in eV": {"rev-vdW-DF2": [-13.65, -18.98, -19.92, -20.84], "r²SCAN+rVV10": [-14.42, -19.75, -20.69, -21.61], "optB88-vdW": [-14.43, -19.76, -20.7, -21.62], "RPBE": [-12.83, -18.16, -19.1, -20.02]}, "agreement": "The functionals agree on the sign at 300 °C, where they differ by up to 1.60 eV, or 8% of its mean size."}, "H2": "none"}, "decomposition_in_the_gas": {"method": "Single points in Gaussian bases in our DFT code, on PBE0-D3(BJ) structures, for the single steps that a search with the learned potential OrbMol-v2 found likeliest. Saddles have transition-state theory's rates, and bonds that break without one a ceiling, from rejoining at every collision. The rates are for 10 Pa of the vapour in 100 Pa of N2, and are forward ones alone, so less is lost where the products rejoin. Surfaces, chains and routes of several steps aren't counted, and can be far faster. Against 5 measured rates of silanes' and aluminium alkyls' eliminations at high pressure, the rates were off by a mean factor of 18.1 in ωB97M-V, 19.8 in PBE0-D3(BJ) and 86.0 in r²SCAN-D4. As free-energy barriers, in ωB97M-V, 8 differences between them of over 0.2 eV (0.68 on average) were 29% off, and 100% had the right sign. So ωB97M-V missed our pass mark (tenfold, with differences under 50% off and 85% right in sign). No transition metal's rate was checked, nor the slowing at low pressure. These rates aren't in the simulation.", "Ru(dmbd)(CO)3": {"fastest_at_400_°C": "Ru(dmbd)(CO)3 → Ru(dmbd)(CO)2 + CO", "log10 of a ceiling on the calculated channels' forward rate per second at 200, 300 and 400 °C": {"ωB97M-V": [0.7, 3.8, 5.8], "PBE0-D3(BJ)": [-1.4, 2.1, 4.5], "r²SCAN-D4": [-1.9, 1.7, 4.2], "ωB97M(2)": [-1.0, 2.4, 4.8], "CCSD(T)": [0.2, 3.4, 5.5]}}, "Al(N(CH3)2)3": {"fastest_at_400_°C": "Al(N(CH3)2)3 → AlH(N(CH3)2)2 + CH3NCH2", "doubts": ["These are the rates of the route through single Al(N(CH3)2)3 alone, and neither the vapour's rate nor a ceiling on it: at 300 °C it's mostly oligomers, which may decompose far faster by themselves.", "Some of these results are doubtful; see the notes after them."], "log10 of the calculated channels' forward rate per second at 200, 300 and 400 °C": {"ωB97M-V": [-10.5, -5.0, -1.2], "PBE0-D3(BJ)": [-9.6, -4.3, -0.5], "r²SCAN-D4": [-8.3, -3.2, 0.4], "ωB97M(2)": [-10.5, -5.0, -1.2], "CCSD(T)": [-10.8, -5.3, -1.4]}, "notes_on_the_results": {"doubts": ["The splitting of Al2(N(CH3)2)6 isn't counted as decomposition. The total lacks their reactions with each other, and the oligomers' own channels."]}}, "H2": {"fastest_at_400_°C": "H2 → 2 H", "log10 of a ceiling on the calculated channels' forward rate per second at 200, 300 and 400 °C": {"ωB97M-V": [-39.8, -31.6, -25.8], "PBE0-D3(BJ)": [-38.0, -30.1, -24.5], "r²SCAN-D4": [-39.4, -31.3, -25.6], "ωB97M(2)": [-39.8, -31.6, -25.8], "CCSD(T)": [-40.2, -31.9, -26.1]}}}}, "simulated_growth": {"about": "Simulated every 25 °C. Growth is the metal's atoms a nm² in the last cycle, and counts from 0.15. It's unlimited, as in chemical vapour deposition, if it's over 30 or if a dose of the precursor by itself still deposits over a quarter as much after 200 to 1,900 s of it, on the shared steps, which lack any traps or routes that this cycle's add. That deposit may then still be changing, by tenfold or more. What one reactant deposits otherwise is named at about that share, and etching is a net loss of the metal. Such rates assume an endless supply of gas. Self-limited growth needn't be saturated, since the cycle may clear the residues that stop a reactant by itself. A window is where growth is self-limited, the metal's share of the deposit is within 9 at.% of the film's, the precursor doesn't go on depositing with its residues, and no foreign solid is named. One is named only if it's favoured at the end of every dose (in unlimited growth, of the precursor's), among the elements and the incomplete set of compounds, nearly all binary, that were calculated. The face also has to hold over one atom a nm² of each of its foreign elements, even if only in whole ligands, so a solid may be favoured within a window too. Of several, the one that gains most for each of its atoms is named, though another may be more stable. All four functionals put every checked deposition from a halide, a carbonyl or RuO4 too far uphill, by about half of its enthalpy's mean size, so a lack of growth, or etching, may be false even where they agree.", "doubt": "Any metal from the precursor by itself grows at this compound face's rates, though it would soon cover the face, so such growth may be false. The precursor's carbon has no sink in the model's main runs, so any that stays shuts the face, and limits the growth by assumption. A lack of deposition by the precursor alone, or a window's upper end, is therefore no sign that it's stable. In the other limit, if its carbon can also become graphite with no barrier, which may be too easy, the precursor alone first goes on depositing at 425 °C in rev-vdW-DF2. Only bare C atoms and chains become graphite, so any other fragments can jam the face, and delay that by over 100 K.", "rev-vdW-DF2": {"°C": [100, 150, 200, 250, 300, 350], "Ru in a cycle": [0, 0, 0, 0, 0, 0.018, 0.28], "Al in a cycle": [0, 0], "Ru from the precursor alone, with no sink for its carbon": [0, 0, 0, 0, 0, 0, 0.056], "Ru from the precursor alone, if its residues can form solids, and its carbon graphite, with no barrier": [0, 0, 0, 0, 0, 0, 0.056], "atoms from Al(N(CH3)2)3 alone, in one dose after a long exposure of the clean face": [0, 0.089, 0.22, 5.8, 110, 1200, 11000], "still_changing_in_the_last_cycle": "250, 300 and 350 °C", "C left in broken ligands by its first dose": [0.0071], "at_275_°C_where_the_cycles_give_no_growth": {"most_limiting_step": "The face is still slowly filling with C and O, of which the doses remove less than they bring."}}, "r²SCAN+rVV10": {"°C": [100, 150, 200, 250, 300, 350], "Ru in a cycle": [0, 0, 0, 0, 0, 0, 0.0089], "Al in a cycle": [0, 0, 0, 0.0081], "Ru from the precursor alone, with no sink for its carbon": [0, 0, 0, 0, 0, 0, 0], "Ru from the precursor alone, if its residues can form solids, and its carbon graphite, with no barrier": [0, 0, 0, 0, 0, 0, 0], "atoms from Al(N(CH3)2)3 alone, in one dose after a long exposure of the clean face": [0, 0, 0.0073, 0.028, 0.072, 19], "still_changing_in_the_last_cycle": "300 and 350 to 375 °C", "C left in broken ligands by its first dose": [0.0068, 0.019], "at_350_°C_where_the_cycles_give_no_growth": {"most_limiting_step": "Ru(CO)2* → Ru(CO)* + CO*, in the dose and purge of Al(N(CH3)2)3. Its barrier on the bare face is 2.22 eV. Made ten times faster both ways, it raises the growth a few cycles later from 0.00015 to 0.00026, the most of 1 tried that pile up no residue. Over the last 20 of 200 more cycles the mean growth is 0.0022 with that haste, and 0.00029 without."}}, "optB88-vdW": {"°C": [100, 150, 200, 250, 300, 350], "Ru in a cycle": [0, 0, 0, 0, 0, 0.022], "Al in a cycle": [0, 0, 0], "Ru from the precursor alone, with no sink for its carbon": [0, 0, 0, 0, 0, 0, 0.067], "Ru from the precursor alone, if its residues can form solids, and its carbon graphite, with no barrier": [0, 0, 0, 0, 0, 0, 0.067], "atoms from Al(N(CH3)2)3 alone, in one dose after a long exposure of the clean face": [0, 0.02, 1.1, 32, 450, 4200], "still_changing_in_the_last_cycle": "225 and 350 °C", "where_the_film_loses_almost_only_Al,_which_can't_last": "275 °C", "C left in broken ligands by its first dose": [0, 0, 0.015], "at_300_°C_where_the_cycles_give_no_growth": {"most_limiting_step": "Ru(CO)* → Ru* + CO*, in the dose and purge of H2. Its barrier on the bare face is 1.91 eV. Made ten times faster both ways, it raises the growth a few cycles later from 0.00012 to 0.0012, the most of 51 tried that pile up no residue. Over the last 20 of 200 more cycles the mean growth is 0.0014 with that haste, and 0.0003 without. It makes a bare adatom, which real growth may not need."}}, "RPBE": {"outcomes": {"50 to 150 °C": "no growth of RuAl, with solid C favoured", "175 to 225 °C": "no growth of RuAl; the co-reactant by itself, from the clean face, goes on depositing its own metal", "250 to 650 °C": "the cycles deposit an excess of the co-reactant's metal; the co-reactant by itself, from the clean face, goes on depositing its own metal"}, "°C": [100, 150, 200, 250, 300, 350], "Ru in a cycle": [0, 0, 0, 0, 0, 0, 0], "Al in a cycle": [0, 0.22], "Ru from the precursor alone, with no sink for its carbon": [0, 0, 0, 0, 0, 0, 0], "Ru from the precursor alone, if its residues can form solids, and its carbon graphite, with no barrier": [0, 0, 0, 0, 0, 0, 0], "atoms from Al(N(CH3)2)3 alone, in one dose after a long exposure of the clean face": [0, 0.043, 0.2, 1.3], "still_changing_in_the_last_cycle": "150 to 200 °C", "C left in broken ligands by its first dose": [0, 0, 0, 0, 0, 0, 0], "at_225_°C_where_the_cycles_give_no_growth": {"left_on_each_nm2": {"Al*": 5.4, "H*": 0.38}}}}, "one_simulated_cycle": {"about": "Only the largest amounts are given.", "doses": [{"dose": "Ru(dmbd)(CO)3", "gases_given_off_less_taken_up": {"CO(g)": 0.4, "Ru(dmbd)(CO)3(g)": -0.28, "dmbd(g)": 0.28, "H2(g)": 0.0063}, "left_after_its_purge": {"Al*": 8.5}, "change_in_solids": {"Al(s)": -0.22, "RuAl6(s)": 0.036}}, {"dose": "Al(N(CH3)2)3", "gases_given_off_less_taken_up": {"CH3NCH2(g)": 190000, "AlH(N(CH3)2)2(g)": 190000, "[Al(N(CH3)2)3]2(g)": -75000, "Al(N(CH3)2)3(g)": -39000, "HN(CH3)2(g)": 2100, "AlH2(N(CH3)2)(g)": 940, "H2(g)": 86}, "left_after_its_purge": {"Al*": 8.6, "Ru(CO)2*": 2.6}, "change_in_solids": {"RuAl6(s)": 0.061}}, {"dose": "H2", "gases_given_off_less_taken_up": {"CO(g)": 0.23, "H2(g)": -0.026, "NH3(g)": 0.017, "CH3(g)": 0.006}, "left_after_its_purge": {"Al*": 8.6, "Ru(CO)2*": 2.5}, "change_in_solids": {"Al(s)": -0.54, "RuAl6(s)": 0.06}}]}, "simulated_window_up_to_400_°C": {"rev-vdW-DF2": "none", "r²SCAN+rVV10": "none", "optB88-vdW": "none", "RPBE": "none", "agreement": "No functional has one.", "rev-vdW-DF2, if every adsorbate crowds every other": "none"}}